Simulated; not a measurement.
{"formula": "In2GeSe4", "space_group": "C2/m", "property": "effective masses", "method": {"name": "r²SCAN+rVV10 without spin–orbit coupling or phonons, as the bare bands' conductivity masses, averaged over each edge's carriers at 300 K", "program": "The DFT code and BoltzTraP2 26.3.1"}, "notes": ["A carrier's mass is the harmonic mean over directions.", "The distance to the next band is the least at one k-point, among the states within 0.1 eV of the edge.", "Coordinates of k are in the reciprocal axes of the conventional cell."], "caution": "Some of these results are doubtful; see the notes after them.", "structure": {"cell": {"a": 14.169, "b": 3.993, "c": 6.787, "beta": 114.85}, "sites": [["In", "4i", 0.27, 0, 0.2872], ["Ge", "2a", 0, 0, 0], ["Se", "4i", 0.1206, 0, 0.4467], ["Se", "4i", 0.3637, 0, 0.0131]], "relaxed_in": "r²SCAN+rVV10", "starting_structure": "a calculated one from the Alexandria database"}, "values": {"electron_mass_mₑ": 0.22, "electron_masses_by_direction_mₑ": {"at 3° from a": 0.13, "along b": 0.3, "at 3° from the normal to the ab plane": 0.35}, "electron_density_of_states_mass_mₑ": 0.49, "effective_density_of_conduction_states_at_300_K_per_cm3": 8.6e+18, "conduction_bottom_at": "zone-boundary point k = (0.5, 0.5, −0.5)", "distance_to_the_next_conduction_band_eV": 1.0, "hole_mass_mₑ": 0.33, "hole_masses_by_direction_mₑ": {"at 7° from a": 0.23, "along b": 0.23, "at 7° from the normal to the ab plane": 1.9}, "hole_density_of_states_mass_mₑ": 0.93, "effective_density_of_valence_states_at_300_K_per_cm3": 2.3e+19, "valence_top_at": "near k = (0.02, 0.23, −0.45)", "distance_to_the_next_valence_band_eV": 0.86}, "ground_state": {"method": "r²SCAN+rVV10", "program": "dft", "energy_above_hull_meV_per_atom": 64, "magnetic_order": "none"}, "notes_on_the_results": {"notes": ["The gap of these bands, 0.27 eV, is well under HSE06's with spin–orbit coupling, 0.54, so a light band's mass is probably too light.", "The remaining notes are on the crystal's structure and ground state.", "In r²SCAN+rVV10, a gap as narrow as this crystal's is often half the real one, or less."], "on_the_method": {"known_error": "These bands' gap is far from HSE06's, which our tests don't cover, and a light band's mass can then be off by a factor of two or more."}}, "run_times": {"this_property": ["r²SCAN+rVV10 single point with band energies, 5 runs (7 atoms, 135 k-points): from 6 s (bands at 95 k-points) to 13 s (bands at 320 k-points) on 16 vCPUs (AMD EPYC), summing to 49 s.", "r²SCAN+rVV10 single point with band energies (7 atoms, 135 k-points, bands at 1 k-point): 5 s on 4 vCPUs (AMD EPYC).", "BoltzTraP2, band interpolation and Boltzmann transport (7 atoms, 2 bands, 592 irreducible k-points): 5 s on 4 vCPUs (AMD EPYC).", "Together these used 14 vCPU-minutes."]}}